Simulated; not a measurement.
{"formula": "BaSrZnO3", "space_group": "Cmcm", "property": "phonon spectrum", "method": {"name": "harmonic phonons by finite displacements in r²SCAN", "program": "Our DFT code for the forces and phonopy 4.13 for the interpolation, with our own scripts for the force constants and sums", "known_error": "In our tests of r²SCAN, 11 of 136 crystals with a measured structure had an imaginary mode, and in 7 crystals whose lowest mode was at 20i to 73i cm⁻¹, VASP's lay within 9 cm⁻¹ of it."}, "notes": ["The force constants are from frozen waves at 6 distinct wavevectors, on a superlattice that is at least 7 Å across.", "The LO–TO splitting is from Born charges and ε∞ found by perturbation theory in our DFT code with r²SCAN.", "The optical frequencies at Γ are without the shift of the longitudinal modes.", "The zone's boundary is listed only where a wave doubles the cell.", "The dispersion's lines are in the reciprocal axes of the conventional cell, and run from Γ up to the wave that doubles the primitive cell. A point with * is interpolated, which is least sure for the lowest branches, and can make a real mode imaginary. At ζ = 0 the longitudinal modes have their shift for that direction. On a superlattice under 10 Å across, a low mode with * can be off by half or more, as one was in our test of HfVGe.", "A negative frequency is an imaginary one.", "Wavevectors q are in the reciprocal axes of the conventional cell. After ≡ comes the shortest equivalent one.", "The remaining notes are on the crystal's structure and ground state.", "The gap in r²SCAN is typically 20 to 30% too narrow, by our tests."], "caution": "Some of these results are doubtful; see the notes after them.", "values": {"has_imaginary_modes": true, "most_imaginary_frequency_cm-1": -41, "most_imaginary_at": "q = (1, 0, 0) ≡ (0, 1, 0)", "highest_frequency_cm-1": 537, "optical_frequencies_at_gamma_cm-1": [56, 68, 69, 72, 77, 106, 116, 117, 128, 155, 156, 163, 173, 180, 182, 243, 251, 258, 264, 264, 276, 277, 318, 322, 332, 336, 390, 391, 418, 445, 491, 514, 525], "highest_longitudinal_frequency_at_gamma_cm-1": 537, "frequencies_at_zone_boundary_cm-1": {"q = (1, 0, 0) ≡ (0, 1, 0)": [-41, 45, 49, 55, 69, 73, 94, 104, 108, 129, 133, 140, 143, 145, 154, 155, 184, 197, 244, 260, 260, 263, 272, 274, 274, 310, 326, 328, 370, 393, 443, 450, 455, 474, 508, 535], "q = (0, 0, 1/2)": [16, 16, 43, 43, 66, 66, 85, 85, 100, 100, 131, 131, 146, 146, 166, 166, 196, 196, 253, 253, 259, 259, 272, 272, 321, 321, 334, 334, 369, 369, 411, 411, 498, 498, 522, 522], "q = (1/2, 1/2, 0)": [29, 45, 73, 94, 96, 104, 109, 122, 131, 135, 158, 166, 173, 174, 187, 197, 221, 223, 238, 256, 273, 275, 287, 295, 298, 305, 309, 356, 378, 387, 414, 416, 449, 449, 503, 514], "q = (1, 0, 1/2) ≡ (0, 1, 1/2)": [38, 38, 52, 52, 84, 84, 85, 85, 112, 112, 133, 133, 146, 146, 152, 152, 196, 196, 257, 257, 260, 260, 274, 274, 294, 294, 327, 327, 395, 395, 418, 418, 476, 476, 523, 523], "q = (1/2, 1/2, 1/2)": [40, 40, 81, 81, 102, 102, 124, 124, 134, 134, 145, 145, 173, 173, 209, 209, 214, 214, 247, 247, 274, 274, 290, 290, 303, 303, 330, 330, 390, 390, 409, 409, 450, 450, 509, 509]}, "dispersion_cm-1": {"(ζ, 0, 0)": {"ζ = 0": [0, 0, 0, 56, 68, 69, 72, 90, 106, 116, 117, 128, 155, 156, 163, 173, 180, 182, 243, 258, 264, 264, 276, 277, 318, 322, 325, 336, 390, 391, 418, 445, 480, 491, 514, 525], "ζ = 1/2*": [29, 45, 76, 92, 96, 98, 114, 122, 131, 137, 158, 166, 169, 173, 189, 197, 222, 223, 237, 257, 274, 274, 291, 297, 299, 300, 308, 360, 378, 392, 392, 429, 448, 449, 503, 513], "ζ = 1": [-41, 45, 49, 55, 69, 73, 94, 104, 108, 129, 133, 140, 143, 145, 154, 155, 184, 197, 244, 260, 260, 263, 272, 274, 274, 310, 326, 328, 370, 393, 443, 450, 455, 474, 508, 535]}, "(0, ζ, 0)": {"ζ = 0": [0, 0, 0, 56, 68, 69, 72, 77, 106, 116, 117, 128, 155, 156, 173, 180, 182, 202, 243, 251, 258, 264, 264, 276, 277, 318, 332, 336, 384, 391, 418, 445, 461, 491, 514, 537], "ζ = 1/2*": [-23, 31, 50, 56, 62, 73, 76, 87, 107, 116, 128, 129, 151, 155, 160, 181, 183, 194, 243, 256, 259, 264, 268, 275, 276, 316, 329, 332, 374, 392, 431, 448, 457, 484, 512, 536], "ζ = 1": [-41, 45, 49, 55, 69, 73, 94, 104, 108, 129, 133, 140, 143, 145, 154, 155, 184, 197, 244, 260, 260, 263, 272, 274, 274, 310, 326, 328, 370, 393, 443, 450, 455, 474, 508, 535]}, "(0, 0, ζ)": {"ζ = 0": [0, 0, 0, 56, 68, 69, 73, 77, 106, 117, 123, 128, 155, 156, 163, 173, 180, 189, 251, 258, 260, 264, 264, 277, 318, 322, 332, 336, 363, 390, 391, 418, 491, 511, 514, 525], "ζ = 5/24*": [-5, 19, 20, 54, 62, 68, 79, 82, 99, 114, 124, 133, 146, 153, 163, 171, 188, 192, 252, 257, 260, 263, 266, 276, 319, 322, 332, 335, 364, 380, 401, 417, 492, 507, 518, 524], "ζ = 1/4*": [-4, 21, 24, 54, 61, 68, 79, 84, 97, 113, 125, 135, 143, 152, 164, 170, 190, 193, 252, 256, 259, 262, 267, 275, 319, 322, 332, 335, 365, 378, 403, 416, 493, 506, 518, 524], "ζ = 1/2": [16, 16, 43, 43, 66, 66, 85, 85, 100, 100, 131, 131, 146, 146, 166, 166, 196, 196, 253, 253, 259, 259, 272, 272, 321, 321, 334, 334, 369, 369, 411, 411, 498, 498, 522, 522]}}, "density_of_states": {"bin_width_cm-1": 40, "percent_of_modes": [3, 8, 13, 12, 11, 4, 11, 11, 6, 7, 4, 5, 5, 1], "percent_imaginary": 0.3}, "mean_frequency_cm-1": null, "zero_point_energy_meV_per_atom": null, "vibrational_entropy_J_per_K_mol_atoms": null, "isochoric_heat_capacity_J_per_K_mol_atoms": null}, "structure": {"cell": {"a": 3.561, "b": 11.847, "c": 10.128}, "sites": [["Ba", "4c", 0, 0.242, 0.25], ["Sr", "4a", 0, 0, 0], ["Zn", "4c", 0, 0.517, 0.25], ["O", "4c", 0, 0.9285, 0.25], ["O", "8f", 0, 0.3805, 0.6009]], "relaxed_in": "r²SCAN", "starting_structure": "a calculated one from the Alexandria database"}, "ground_state": {"method": "r²SCAN", "program": "our DFT code", "energy_above_hull_meV_per_atom": 88, "magnetic_order": "none"}, "notes_on_the_results": {"notes": ["There are imaginary modes at 1 of the 6 wavevectors that were calculated. The lowest calculated mode is 41i cm⁻¹ at the zone-boundary point q = (1, 0, 0) ≡ (0, 1, 0). It has 57% of its kinetic energy on Ba, 24% on Sr and 12% on O. So the crystal would distort at 0 K, unless zero-point motion prevents it. Heat can make such a structure stable, which harmonic phonons can't show.", "The sums over the modes don't count as values, since they need every mode to be real. With every imaginary mode, which is 0.3% of all, taken as a real one of the same size, the sums over the zone give a mean frequency of 241 cm⁻¹, a zero-point energy of 44.8 meV per atom, and at 298 K an entropy of 28.1 and a heat capacity of 21.8 J/(K·mol of atoms). The lowest gap in the spectrum runs from 223 to 237 cm⁻¹."]}, "run_times": {"this_property": ["Our DFT code, r²SCAN single point, 15 runs (12 atoms, 96 k-points): 10 to 30 s each on 4 vCPUs, summing to 5.1 min.", "Our DFT code, r²SCAN single point, 41 runs (24 atoms, 48 k-points): 7 to 34 s each on 16 vCPUs, summing to 11 min.", "Our DFT code, r²SCAN DFPT permittivity and Born charges with their ground state (12 atoms, 80 k-points, further k-points of its own for the field's response): 33 s on 16 vCPUs (Intel Xeon).", "phonopy, phonon spectrum and thermal properties from given force constants (12 atoms): 2 s on 4 vCPUs (AMD EPYC).", "phonopy, phonon density of states from given force constants (12 atoms): 2 s on 4 vCPUs (AMD EPYC).", "phonopy, phonon dispersion from given force constants (12 atoms): 1 s on 4 vCPUs (AMD EPYC).", "Together these used 3.4 vCPU-hours."]}}